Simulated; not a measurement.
{"formula": "NdPS", "space_group": "Pnma", "property": "relaxed structure and formation energy", "method": {"name": "r²SCAN", "program": "our DFT code", "known_error": "On compounds of trivalent lanthanides with 4f in the core in our tests, it missed measured volumes by 1.5% and five formation enthalpies by 0.1 eV per atom on average. Its competing phases and elements may have used any of our builds. Put on one zero, their energies agreed within 0.13 meV per atom in nine of ten, but about one magnetic run in fifty ended in another state."}, "notes": ["A learned potential took the relaxation's first steps, and DFT finished it. No distortion of lower symmetry was looked for, except any that an order of spins or orbitals brings, so the crystal may be unstable against one.", "The hull is built from a list of measured and predicted phases of these elements, in the same method. Most of those were relaxed by a learned potential and then loosely by DFT, which in a few left the potential's cell as it was.", "A label such as Nd1 counts that element's sites, in the structure's order.", "The formation energy is relative to double hcp Nd, black P (measured enthalpies usually start from red P or else from white P, which lies higher) and orthorhombic S₈.", "The relaxed crystal is itself among the listed phases, one from the Materials Project.", "Nd is calculated as trivalent, with its 4f electrons held in the core, so their moment and levels are left out. Its PAW file is pslibrary's, regenerated with an added f projector that was set by agreement with VASP.", "Holding 4f in the core leaves false steps in formation energy from one lanthanide to the next. The energy above the hull mostly cancels these steps. A frozen 4f shell overstates the lanthanides' contraction. In our r²SCAN tests against measured cells, insulators' volumes were typically 2% too large with Pr or Nd and 1 to 2% too small with Dy to Tm, against 0.5% too large with Y, La or Lu."], "caution": "Some of these results are doubtful; see the notes after them.", "values": {"formation_energy_eV_per_atom": -1.809, "energy_above_hull_meV_per_atom": 0, "band_gap_eV": 0.49, "gap_is_direct": false, "least_direct_gap_eV": 0.8, "density_g_per_cm3": 5.2, "volume_Å3_per_atom": 22.08, "magnetic_order_without_4f_moments": "none", "dimensions_of_bonding": 3, "is_polar": false, "nearest_neighbours_Å": {"P–P": 2.24, "Nd–S": 2.83}, "neighbours": {"Nd1": "5 S at 2.83 to 2.91 Å and 4 P (2 at 2.98 and 2 at 3.22 Å)", "Nd2": "5 S at 2.87 to 2.98 Å and 4 P (2 at 3.21 and 2 at 3.26 Å)", "P": "2 P at 2.24 and 2.26 Å (103° apart) and 4 Nd at 2.98 to 3.26 Å", "S1": "5 Nd at 2.83 to 2.91 Å", "S2": "5 Nd at 2.85 to 2.98 Å"}, "shortest_distances_of_other_pairs_Å": {"Nd–Nd": 3.93}, "lowest_mixture_of_other_formulas": [{"formula": "Nd2S3", "space_group": "Pnma", "share_of_atoms": 0.538, "formation_energy_eV_per_atom": -2.39, "structure_is_from": "the Materials Project"}, {"formula": "NdP5", "space_group": "P2_1/m", "share_of_atoms": 0.339, "formation_energy_eV_per_atom": -0.662, "structure_is_from": "the Materials Project"}, {"formula": "Nd6P5S", "space_group": "C2/m", "share_of_atoms": 0.123, "formation_energy_eV_per_atom": -1.931, "structure_is_from": "Alexandria"}], "energy_above_that_mixture_meV_per_atom": -61}, "structure": {"cell": {"a": 5.586, "b": 5.517, "c": 17.196}, "sites": [["Nd", "4c", 0.0164, 0.25, 0.148], ["Nd", "4c", 0.483, 0.25, 0.8626], ["P", "8d", 0.1949, 0.5451, 0.9972], ["S", "4c", 0.0124, 0.25, 0.3175], ["S", "4c", 0.4844, 0.25, 0.6894]], "relaxed_in": "r²SCAN", "before_relaxation": {"source": "a calculated one from the Materials Project", "space_group": "Pnma", "cell": {"a": 5.583, "b": 5.517, "c": 17.188}, "sites": [["Nd", "4c", 0.0163, 0.25, 0.148], ["Nd", "4c", 0.4833, 0.25, 0.8625], ["P", "8d", 0.1941, 0.5458, 0.9972], ["S", "4c", 0.0121, 0.25, 0.3174], ["S", "4c", 0.4849, 0.25, 0.6892]]}}, "notes_on_the_results": {"notes": ["With a gap as narrow as this crystal's, r²SCAN can put the wrong valley lowest, as it does in Ge.", "Through its 4 P and 5 S, each Nd shares faces with 4 Nd, edges with 8 Nd, and corners with 4 Nd.", "Learned potentials relaxed some other structures of this formula and put them higher, and DFT didn't calculate them, so one may still be lower.", "No moments survive from a start with parallel spins.", "The band gap is indirect, from a point near k = (0.4, 0, 0) to Γ. The least direct gap lies at a point near k = (0.48, 0, 0.08). Here k is in the reciprocal axes of the conventional cell.", "In r²SCAN, a gap as narrow as this crystal's is often half the real one, or less."]}, "run_times": {"relaxation_and_ground_state": ["The learned potential PET-OMat, first guess at the structure, which DFT may not use (24 atoms): 8 s on 4 vCPUs (Intel Xeon).", "Our DFT code, r²SCAN single point (24 atoms, 18 k-points, spin-polarised): 33 s on 4 vCPUs (AMD EPYC).", "Our DFT code, r²SCAN single point, 2 runs (24 atoms): 13 s (100 k-points) and 15 s (96 k-points) on 16 vCPUs (AMD EPYC).", "Our DFT code, r²SCAN relaxation (24 atoms, 36 k-points, 6 steps): 15 s on 16 vCPUs (AMD EPYC).", "Our DFT code, r²SCAN single point with band energies, 3 runs (24 atoms, 50 k-points): from 10 s (bands at 7 k-points) to 17 s (bands at 66 k-points) on 16 vCPUs (AMD EPYC), summing to 42 s.", "Together these used 25 vCPU-minutes."]}}